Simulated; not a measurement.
{"formula": "PbMg(CO3)2", "space_group": "R-3", "property": "orbital make-up of the electronic states", "method": {"name": "r²SCAN, with Löwdin's projections of the states", "program": "our DFT code", "known_error": "In our tests on 61 crystals, our DFT code and VASP agreed within 0.05 eV on a centre and 1 point on a share nine times in ten, but another choice of orbitals often changes a share by 10 to 60% of itself, and typically moves a centre by 0.1 eV, or by 0.3 for an early metal's d and 0.7 for a metal's p."}, "notes": ["Our DFT code projects the states on free atoms' orbitals, made orthogonal by Löwdin's method, and our own script averages over energy, so counts and shares are approximate.", "A shell's centre is the mean energy of the middle 80% of its filled states, over all its element's atoms, and its marks are the means around their 10% and 90% points. Its count includes its share of the bonds, so a formally empty shell has one too.", "What a shell has below the lowest energy that is counted, as in the 2s bands of N, O and F, is left out, so its count can be short.", "Energies are from the valence-band top, and states are counted down to −12 eV, or −17 for Pb 6s. A shell may have gaps between its marks, so its centre is a mean and needn't be a level. Weight in a distant band can pull a mark far out, and the centre too.", "The shares of the highest filled and the lowest empty state are means over any states that are degenerate with them. Those within 0.3 eV can differ, since a flatter band nearby can outweigh that state.", "The rest of the states lies in shells that aren't named, such as most elements' outer s, or in no orbital, as between the atoms. Most metals' empty p shells aren't projected on, so their neighbours' counts and shares take in part of that weight.", "These states are calculated without spin–orbit coupling, which would split Pb 6p.", "The remaining notes are on the crystal's structure and ground state.", "The gap in r²SCAN is typically 20 to 30% too narrow, by our tests.", "With spin–orbit coupling a gap in r²SCAN is usually too narrow, so it needn't be nearer the real one than the gap without."], "structure": {"cell": {"a": 4.94, "c": 16.513}, "sites": [["Pb", "3a", 0, 0, 0], ["Mg", "3b", 0, 0, 0.5], ["C", "6c", 0, 0, 0.239], ["O", "18f", 0.0471, 0.4448, 0.9071]], "relaxed_in": "r²SCAN", "starting_structure": "a calculated one, made by putting other elements into a structure from the Materials Project or the Crystallography Open Database and relaxing it with the learned potential PET-OMat"}, "values": {"filled_shells": {"Pb 6s": {"electrons_per_atom": 2.0, "centre_eV": -5.21, "lower_mark_eV": -8.1, "upper_mark_eV": -0.4}, "Pb 6p": {"electrons_per_atom": 0.8, "centre_eV": -3.77, "lower_mark_eV": -7.8, "upper_mark_eV": -1.5}, "C 2p": {"electrons_per_atom": 1.4, "centre_eV": -6.26, "lower_mark_eV": -7.1, "upper_mark_eV": -4.9}, "O 2p": {"electrons_per_atom": 4.8, "centre_eV": -3.43, "lower_mark_eV": -7.5, "upper_mark_eV": -0.7}}, "shares_within_0.3_eV_of_the_valence_band_top_percent": {"O 2p": 85, "Pb 6s": 12, "the rest": 2}, "shares_within_0.3_eV_of_the_conduction_band_bottom_percent": {"Pb 6p": 66, "C 2p": 15, "O 2p": 10, "the rest": 9}, "shares_of_the_highest_filled_state_percent": {"O 2p": 85, "Pb 6s": 13, "the rest": 2}, "shares_of_the_lowest_empty_state_percent": {"Pb 6p": 68, "C 2p": 14, "O 2p": 9, "the rest": 10}}, "ground_state": {"method": "r²SCAN", "program": "our DFT code", "energy_above_hull_meV_per_atom": 0, "magnetic_order": "none"}, "run_times": {"this_property": ["Our DFT code, r²SCAN single point with density of states (10 atoms, 6×6×6 k-mesh, 14×14×14 k-mesh for the density of states): 10 s on 16 vCPUs (AMD EPYC)."]}}